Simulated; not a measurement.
{"formula": "Cs2WS4", "space_group": "P2_1/m", "property": "electric field gradients and quadrupole couplings", "method": {"name": "r²SCAN+rVV10", "program": "dft", "known_error": "In our tests on 74 crystals, 83 quadrupole couplings of various elements lay typically 10% from the measured ones, and within 25% four times in five, though small ones can be far off."}, "notes": ["The gradients are for atoms at rest. Vzz is the tensor's principal value of largest size. A coupling is the size of eQVzz/h, for the isotope's tabulated quadrupole moment Q (Stone, IAEA, INDC(NDS)-0833, 2021). A site's number counts its element's sites in the structure's order.", "Spin–orbit coupling is left out, which can move the gradients at and beside W. In our tests it moved some heavy elements' by next to nothing, and Bi's in Bi₂Se₃ by over half.", "We haven't compared a gradient at W with measurement, so the known error doesn't cover it.", "The remaining notes are on the crystal's structure and ground state.", "The gap in r²SCAN+rVV10 is typically 20 to 30% too narrow, by our tests."], "caution": "The crystal's structure or ground state is in some doubt; see the notes after the results.", "values": {"sites": {"Cs1": {"Vzz_1e21_V_per_m2": -2.7, "asymmetry": 0.79, "isotope": "133Cs", "quadrupole_coupling_size_MHz": 0.224, "highest_NQR_line_MHz": 0.045}, "Cs2": {"Vzz_1e21_V_per_m2": 4.97, "asymmetry": 0.78, "isotope": "133Cs", "quadrupole_coupling_size_MHz": 0.412, "highest_NQR_line_MHz": 0.083}, "W": {"Vzz_1e21_V_per_m2": -2.38, "asymmetry": 0.01}, "S1": {"Vzz_1e21_V_per_m2": 1.82, "asymmetry": 0.4, "Vzz_axis": "towards a neighbouring W", "isotope": "33S", "quadrupole_coupling_size_MHz": 3.05, "highest_NQR_line_MHz": 1.57}, "S2": {"Vzz_1e21_V_per_m2": 1.24, "asymmetry": 0.59, "Vzz_axis": "at 19° to its shortest bond (to W)", "isotope": "33S", "quadrupole_coupling_size_MHz": 2.09, "highest_NQR_line_MHz": 1.1}, "S3": {"Vzz_1e21_V_per_m2": -0.26, "asymmetry": 0.72, "Vzz_axis": "at 82° to its shortest bond (to W)", "isotope": "33S", "quadrupole_coupling_size_MHz": 0.438, "highest_NQR_line_MHz": 0.237}}}, "structure": {"cell": {"a": 6.962, "b": 7.16, "c": 10.019, "beta": 111.2}, "sites": [["Cs", "2e", 0.1186, 0.25, 0.3865], ["Cs", "2e", 0.3003, 0.25, 0.9845], ["W", "2e", 0.6607, 0.25, 0.7616], ["S", "2e", 0.8139, 0.25, 0.9972], ["S", "2e", 0.894, 0.25, 0.6616], ["S", "4f", 0.5341, 0.5021, 0.3045]], "relaxed_in": "r²SCAN+rVV10", "starting_structure": "a calculated one from the Alexandria database"}, "ground_state": {"method": "r²SCAN+rVV10", "program": "dft", "energy_above_hull_meV_per_atom": 17, "magnetic_order": "none"}, "notes_on_the_results": {"notes": ["By Löwdin's projections, S1's p orbital along the axis of Vzz holds 1.43 electrons, and the two across it 1.55 each on average; S2's p orbital along the axis of Vzz holds 1.43 electrons, and the two across it 1.54 each on average; S3's p orbital along the axis of Vzz holds 1.53 electrons, and the two across it 1.48 each on average. These counts move charge from anions to cations, so they compare only between sites with like neighbours, and to about 0.03 electron. In our tests an imbalance of under 0.2 electron followed the gradient poorly.", "The remaining notes are on the crystal's structure and ground state.", "The crystal's relaxation moved far from the starting structure.", "The crystal lies 17 meV per atom above another structure of this formula, a measured one (COD 2214427) in space group Pnma."]}, "run_times": {"this_property": ["r²SCAN+rVV10 single point with electric field gradients (14 atoms, 90 k-points): 16 s on 16 vCPUs (Intel Xeon).", "r²SCAN+rVV10 single point (14 atoms, 90 k-points): 21 s on 16 vCPUs (Intel Xeon).", "Together these used 9.9 vCPU-minutes."]}}